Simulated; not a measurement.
{"formula": "ZrTiCo11", "space_group": "Imm2", "property": "relaxed structure and formation energy", "method": {"name": "r²SCAN", "program": "dft", "known_error": "On magnetic metals in our tests, it missed measured formation enthalpies by 0.08 eV per atom and volumes by 2% on average. Its competing phases and elements may have used any of our builds. Put on one zero, their energies agreed within 0.13 meV per atom in nine of ten, but about one magnetic run in fifty ended in another state."}, "notes": ["A learned potential took the relaxation's first steps, and DFT finished it. No distortion of lower symmetry was looked for, except any that an order of spins or orbitals brings, so the crystal may be unstable against one.", "The hull is built from a list of measured and predicted phases of these elements, in the same method. Most of those were relaxed by a learned potential and then loosely by DFT, which in a few left the potential's cell as it was.", "In our tests the cohesive energies of 22 transition metals missed by 0.4 eV per atom on average, and a compound carries its elements' errors in proportion.", "The states at the Fermi level are averaged over about 0.1 eV.", "A label such as Co1 counts that element's sites, in the structure's order.", "The formation energy is relative to ω-Zr (lower in r²SCAN than its usual form), ω-Ti (lower in r²SCAN than its usual form) and ferromagnetic fcc Co (lower in r²SCAN than its usual form).", "Our list of phases has no other structure of this formula, so none was compared.", "r²SCAN puts the magnetic metals Cr, Fe and Co too low in energy beside many of their compounds, so one that has been made can seem unstable, most of all where that element is among its competing phases. In our tests, the formation energies of CoSb, Co₂P, Zr₂Co, HfCo₂, FeGe, FeSi and Cr₃Si lay about 0.1 to 0.2 eV per atom above measured ones, but those of Pt's alloys with Cr or Fe (CrPt₃, FePt, FePt₃ and Fe₃Pt) lay about as far below.", "r²SCAN can give a metal moments that are too large, or that the real one lacks, and can choose the wrong order."], "values": {"formation_energy_eV_per_atom": -0.11, "energy_above_hull_meV_per_atom": 26, "cohesive_energy_eV_per_atom": 4.91, "band_gap_eV": 0.0, "states_at_fermi_level_per_eV_per_atom": 0.75, "unenhanced_sommerfeld_coefficient_mJ_per_K2_per_mol_of_atoms": 1.76, "density_g_per_cm3": 8.33, "volume_Å3_per_atom": 12.08, "magnetic_order": "ferromagnetic", "kind_of_order_is_decided_in_this_method": true, "net_moment_μB_per_formula_unit": 17.63, "dimensions_of_bonding": 3, "is_polar": true, "nearest_neighbours_Å": {"Co–Co": 2.29, "Ti–Co": 2.38, "Zr–Co": 2.79}, "neighbours": {"Zr": "19 Co at 2.79 to 3.19 Å and 1 Ti at 3.08 Å", "Ti": "13 Co at 2.38 to 2.82 Å and 1 Zr at 3.08 Å", "Co1": "1 Ti at 2.38 Å, 12 Co at 2.45 to 2.88 Å and 1 Zr at 2.79 Å", "Co2": "10 Co at 2.35 to 2.58 Å and 2 Zr at 2.90 Å [distorted icosahedron]", "Co3": "8 Co (4 at 2.40, 2 at 2.52 and 2 at 2.65 Å), 2 Ti at 2.62 Å and 2 Zr at 2.95 Å [distorted icosahedron]", "Co4": "9 Co at 2.35 to 2.64 Å, 1 Ti at 2.58 Å and 2 Zr at 2.93 Å [distorted icosahedron]", "Co5": "11 Co at 2.37 to 2.88 Å, 2 Ti at 2.82 Å and 1 Zr at 2.94 Å", "Co6": "9 Co at 2.29 to 2.56 Å, 1 Ti at 2.59 Å and 2 Zr at 3.08 and 3.19 Å [icosahedron]"}, "lowest_mixture_of_other_formulas": [{"formula": "Co", "share_of_atoms": 0.474}, {"formula": "Zr6Co23", "space_group": "Fm-3m", "share_of_atoms": 0.372, "formation_energy_eV_per_atom": -0.195, "structure_is_from": "the Materials Project"}, {"formula": "TiCo", "space_group": "Pm-3m", "share_of_atoms": 0.154, "formation_energy_eV_per_atom": -0.408, "structure_is_from": "the Materials Project"}], "energy_above_that_mixture_meV_per_atom": 26}, "structure": {"cell": {"a": 4.61, "b": 8.248, "c": 8.26}, "sites": [["Zr", "2a", 0, 0, 0], ["Ti", "2a", 0, 0, 0.3735], ["Co", "2a", 0, 0, 0.662], ["Co", "2b", 0, 0.5, 0.286], ["Co", "2b", 0, 0.5, 0.7226], ["Co", "4d", 0, 0.2819, 0.5095], ["Co", "4d", 0, 0.3566, 0.0092], ["Co", "8e", 0.2482, 0.2461, 0.7554]], "relaxed_in": "r²SCAN", "before_relaxation": {"source": "a calculated one, made by putting other elements into a structure from the Materials Project or the Crystallography Open Database and relaxing it with the learned potential PET-OMat", "space_group": "Imm2", "cell": {"a": 4.62, "b": 8.242, "c": 8.235}, "sites": [["Zr", "2a", 0, 0, 0], ["Ti", "2a", 0, 0, 0.3762], ["Co", "2a", 0, 0, 0.6579], ["Co", "2b", 0, 0.5, 0.2882], ["Co", "2b", 0, 0.5, 0.7235], ["Co", "4d", 0, 0.2907, 0.5087], ["Co", "4d", 0, 0.3554, 0.0102], ["Co", "8e", 0.2487, 0.2481, 0.7563]]}}, "run_times": {"relaxation_and_ground_state": ["The learned potential PET-OMat, first guess at the structure, which DFT may not use (13 atoms): 8 s on 4 vCPUs (AMD EPYC).", "r²SCAN single point (13 atoms, 75 k-points, spin-polarised): 67 s on 4 vCPUs (Intel Xeon).", "r²SCAN single point (13 atoms, 320 k-points, spin-polarised, light settings): 61 s on 16 vCPUs (Intel Xeon).", "r²SCAN relaxation, 4 runs (spin-polarised): from 45 s (13 atoms, 256 k-points, 7 steps) to 98 s (26 atoms, 128 k-points, 7 steps) on 16 vCPUs (AMD EPYC), summing to 4.3 min.", "r²SCAN single point (13 atoms, 320 k-points, light settings): 23 s on 4 vCPUs (AMD EPYC).", "r²SCAN single point, 49 runs (spin-polarised): from 13 s to 81 s (both of those: 13 atoms, 320 k-points, light settings) on 16 vCPUs, summing to 28 min.", "r²SCAN single point with band energies (13 atoms, 540 k-points, bands at 224 k-points, spin-polarised): 57 s on 16 vCPUs (AMD EPYC).", "Together these used 9.3 vCPU-hours."]}}